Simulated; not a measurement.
{"formula": "Ba3Cr2O8", "space_group": "C2", "property": "the electronic permittivity and Born charges in a chosen functional, on the same structure", "method": {"name": "the electrons' response, starting from the crystal as relaxed in r²SCAN+U (U = 1 eV on Cr)", "program": "our DFT code", "settings": {"functional": "hse06"}, "run_in": "HSE06", "as_run": ["Our DFT code calculated the response to a field by perturbation theory in HSE06, on the structure from r²SCAN+U, in its magnetic order."], "by_quantity": ["birefringence: HSE06, on the structure from r²SCAN+U, of the electrons alone, at long wavelengths; in size", "electronic permittivity: HSE06, on the structure from r²SCAN+U", "refractive index: HSE06, on the structure from r²SCAN+U, of the electrons alone, at long wavelengths"], "in_general": "Perturbation theory in the chosen functional, with no U, gives the electrons' response to a uniform field, with local fields and exchange and correlation. The structure and magnetic order stay the ground state's, so a difference between functionals is the electrons' alone. Against about 20 crystals' measurements, the mean permittivity in PBEsol was typically 10% high, in r²SCAN 4% high and in HSE06 2% off, more at narrow gaps. Our DFT code, or in a repeat VASP, gives the permittivity and the Born charges, and our own scripts impose the crystal's symmetry and the charges' sum rule, and take square roots for the indices."}, "structure": {"cell": {"a": 9.949, "b": 5.754, "c": 7.851, "beta": 114.82}, "sites": [["Ba", "2a", 0, 0, 0], ["Ba", "4c", 0.2057, 0.9772, 0.6178], ["Cr", "4c", 0.0931, 0.4771, 0.7795], ["O", "4c", 0.0116, 0.721, 0.2986], ["O", "4c", 0.017, 0.239, 0.3077], ["O", "4c", 0.1705, 0.4456, 0.0142], ["O", "4c", 0.2262, 0.4837, 0.6964]], "relaxed_in": "r²SCAN+U (U = 1 eV on Cr)", "starting_structure": "a measured one from the Crystallography Open Database"}, "values": {"electronic_permittivity_in_HSE06": 3.72, "refractive_index_in_HSE06": 1.929, "birefringence_in_HSE06": 0.013}, "notes_on_the_results": {"notes": ["Our DFT code calculated the response to a field by perturbation theory in HSE06, on the structure from r²SCAN+U, in its magnetic order.", "Electronic permittivity ε∞, with the ions held: 3.70 along b, and from 3.71 to 3.75 in the plane of a and c, with a mean of 3.72. Well below the gap and above the vibrations, the mean gives a refractive index of 1.929, and the birefringence is 0.013.", "Born charges in e, as means over directions, with their range over an element's sites: Ba +2.74 to +3.07, Cr +3.59, O −2.06 to −1.90."]}, "run_times": {"this_calculation": ["Our DFT code, HSE06 single point (13 atoms, 48 k-points, spin-polarised): 2.4 min on 16 vCPUs (AMD EPYC).", "Our DFT code, HSE06 DFPT permittivity and Born charges with their ground state (13 atoms, 48 k-points, spin-polarised): 15 min on 32 vCPUs (AMD EPYC).", "Together these used 8.5 vCPU-hours."]}}